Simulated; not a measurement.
{"formula": "YNiSb", "space_group": "P6_3/mmc", "property": "Mössbauer parameters", "of": {"nucleus": "121Sb"}, "method": {"name": "r²SCAN", "program": "dft", "known_error": "In our tests its isomer shifts missed 16 measured ones by 0.5 mm/s on average, and its quadrupole couplings missed 83 measured ones of various elements, three of them Sb's, by 10% in the median."}, "notes": ["The parameters are for atoms at rest. Velocities are for the γ ray of 37.13 keV. The coupling is eQVzz, for the ground level's tabulated quadrupole moment Q of −543 mb (Stone, IAEA, INDC(NDS)-0833, 2021).", "The isomer shift is against InSb, from the density at the nucleus by a straight line that is fitted to the measured shifts of 16 sites. In our tests that line put InSb itself at +0.47 mm/s, and not at zero. How well it ranks similar crystals hasn't been tested.", "Spin–orbit coupling is left out, which can move the gradients at and beside Sb. In our tests it moved some heavy elements' by next to nothing, and Bi's in Bi₂Se₃ by over half."], "values": {"sites": {"Sb": {"isomer_shift_mm_per_s": 2.6, "quadrupole_coupling_mm_per_s": -0.42, "Vzz_1e21_V_per_m2": 0.97, "asymmetry": 0, "Vzz_axis": "along c"}}}, "structure": {"cell": {"a": 4.293, "c": 7.922}, "sites": [["Y", "2a", 0, 0, 0], ["Ni", "2c", "1/3", "2/3", 0.25], ["Sb", "2d", "1/3", "2/3", 0.75]], "relaxed_in": "r²SCAN", "starting_structure": "a calculated one from the Open Quantum Materials Database"}, "ground_state": {"method": "r²SCAN", "program": "dft", "energy_above_hull_meV_per_atom": 91, "magnetic_order": "none"}, "notes_on_the_results": {"notes": ["By Löwdin's projections, Sb's valence shell holds 1.48 s and 3.98 p electrons, of which the p orbital along the axis of Vzz holds 1.37 electrons, and the two across it 1.30 each on average. These counts move charge from anions to cations, so they compare only between sites with like neighbours, and to about 0.03 electron. In our tests an imbalance of under 0.2 electron followed the gradient poorly. In a few test crystals an s electron was worth about −19 mm/s of shift, and a p electron +1.", "The remaining notes are on the crystal's structure and ground state.", "The crystal lies 91 meV per atom above another structure of this formula, a measured one (COD 1523479) in space group F-43m."]}, "run_times": {"this_property": ["r²SCAN single point with electric field gradients (6 atoms, 3,971 k-points): 19 s on 16 vCPUs (Intel Xeon).", "r²SCAN single point with electric field gradients (6 atoms, 1,800 k-points): 35 s on 4 vCPUs (Intel Xeon).", "r²SCAN single point (6 atoms, 1,008 k-points): 21 s on 4 vCPUs (Intel Xeon).", "Together these used 8.8 vCPU-minutes."]}}